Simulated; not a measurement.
{"formula": "Cu2ZrAl", "space_group": "Fm-3m", "property": "surface energy and work function", "of": {"face": "(1 1 0)", "termination": "Cu2ZrAl, with Cu2ZrAl at 2.19 Å beneath it as cut"}, "method": {"name": "r²SCAN on a slab", "program": "dft", "known_error": "In our r²SCAN tests, work functions were 0.2 eV too low on average and up to 0.7 (37 faces of 16 crystals), and five elements' mean surface energies within 21% of measurement; compounds' are untested."}, "notes": ["The surface stress is rough: in our test on one face of a metal, it went from 0.8 to 1.9 N/m with the mesh and the thickness.", "The cut breaks 14.7 Cu–Al (2.69 Å), 14.7 Cu–Cu (3.10 Å), 14.7 Cu–Zr (2.69 Å) and 14.7 Zr–Al (3.10 Å) bonds per nm², for the two new faces together.", "The slab is bare and stoichiometric. A learned potential (PET-OMat) chose its cut and starting positions, from which r²SCAN relaxed it. A reconstruction may have been missed, and no other thickness was tried."], "values": {"surface_energy_J_per_m2": 1.89, "work_function_eV": 4.39, "tensile_surface_stress_averaged_over_directions_N_per_m": 2.4, "outer_atoms_move_out_from_slab_middle_A": {"Cu": -0.05, "Zr": 0.02, "Al": -0.03}}, "structure": {"cell": {"a": 6.203}, "sites": [["Cu", "8c", 0.25, 0.25, 0.25], ["Zr", "4a", 0, 0, 0], ["Al", "4b", 0.5, 0.5, 0.5]], "relaxed_in": "r²SCAN", "starting_structure": "a calculated one from the Materials Project", "slab": {"atoms": 28, "thickness_A": 15.4, "surface_cell": {"a": 4.39, "b": 6.2, "gamma": 90.0}}}, "ground_state": {"method": "r²SCAN", "program": "dft", "energy_above_hull_meV_per_atom": 8, "magnetic_order": "none"}, "run_times": {"this_property": ["The learned potential PET-OMat, first guess at the structure, which DFT may not use (4 atoms): 8 s on 4 vCPUs (Intel Xeon).", "The learned potential PET-OMat, screening and relaxations of candidate slabs, 3 runs (at most 112 atoms): from 31 s (1 face) to 87 s (8 faces) on 16 vCPUs, summing to 2.7 min.", "r²SCAN relaxation in a fixed cell, 3 runs (cell with vacuum): from 16 s (16 atoms, 81 k-points, 5 steps) to 32 s (28 atoms, 54 k-points, 4 steps) on 16 vCPUs (AMD EPYC), summing to 67 s.", "r²SCAN single point, 2 runs (cell with vacuum): 20 s (20 atoms, 169 k-points) and 39 s (28 atoms, 117 k-points) on 16 vCPUs (AMD EPYC).", "r²SCAN single point, 4 runs: from 30 s (4 atoms, 3,211 k-points) to 54 s (16 atoms, 169 k-points, cell with vacuum) on 4 vCPUs (AMD EPYC), summing to 2.8 min.", "Together these used 89 vCPU-minutes.", "These runs were for 3 cuts of its faces together."]}}